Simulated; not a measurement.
{"film": "amorphous In–Ga–Zn oxide (In:Ga:Zn = 5:1:6)", "defect": "one added H", "method": "Plane-wave PAW DFT in VASP 6.6.1, with the potentials In_d, Ga_d_GW, Zn, O and H, at 450 eV, in a periodic amorphous cell of about 72 metal atoms, made self-consistent at the one k-point (¼, ¼, ¼). Each run begins with a rough one in PBEsol, which in a charged cell gives a BRMIX warning, as it starts from neutral atoms. Every run is a single point at a structure that r²SCAN relaxed in our DFT code, in a cell that a learned potential had quenched. A defect's structure is a minimum from a search about one site. It needn't be the lowest there, nor its charge the stable one. The cell has one defect for about 100 O, and a uniform background cancels any charge. Its O are matched to the perfect film's by the least movement, which also names any vacant site, and a distance from the defect is from the nearest of that site and its H. r²SCAN and LAK are meta-GGAs, and HSE06 is a screened hybrid. A quadrupole coupling, as NMR sees it, is C_Q = eQV_zz/h, where V_zz is the largest principal value in size of the electric field gradient at the nucleus, with the atoms at rest and no spin. η is that tensor's asymmetry, from 0 to 1, and near 1 the sign of C_Q means little. Q is 2.85783 for ²H, −25.58 for ¹⁷O, 772 for ¹¹⁵In, 107 for ⁷¹Ga and 122 for ⁶⁷Zn, in mb (Pyykkö, Mol. Phys. 116, 1328, 2018), the last good to 8%. The cores are frozen, so their polarisation is left out. The atoms described are any H, any hydroxyl's O, the nearest metal to any H on metal and, where electrons are trapped, the nearby metal or pair of metals whose spheres gain most s electrons in r²SCAN. Beside an H, those must also match the metals that hold the electrons in our DFT code. If that leaves no O or no metal, the most changed one is added, which is that within 4 Å whose 1s level the defect moves most, up or down. In, Ga and Zn count as bonded to O within 2.65, 2.35 and 2.5 Å, and to H within 2.45, 2.2 and 2.25, and H to O within 1.3.", "film's_making": "The film is modelled by 7 cubic, periodic and stoichiometric cells of 162 atoms, with no surface and no hydrogen of their own. A learned potential cooled each from a melt, at 10 K/ps from 1,900 to 700 K, at no pressure. 1 more of this film's cells was dropped for beginning to crystallise. r²SCAN relaxed the cells to zero pressure, though a cube keeps a shear stress of about 1 GPa, and aged them: it put a vacancy (neutral, and +2) or a proton at each O, or a hydride beside each metal atom, relaxed, undid that and relaxed again, and kept any form that was over 0.04 eV lower with no O–O or metal–metal bond. A wider search can still find lower ones. A sputtered or ALD film isn't made so, and its structure may differ.", "known_errors": "Against PySCF's r²SCAN with all electrons in 11 small molecules, the gradients at In, Ga and Zn were on average 10 to 12% too small with the usual potentials, and 2 to 4% with semicore ones, which free the next s and p shells. With either they were about 4% too small at O, and 3% too large at H. In four cells of amorphous InGaZnO₄, semicore potentials raised In's by 10%, Ga's by 9% and Zn's by 4%. No value here is corrected for that. In five defects' cells with the usual potentials, a cutoff of 600 eV or four k-points moved an element's in r²SCAN by under 1% on average. No larger cell was tried, and no second code has repeated a film.", "lab_check": "Against seven measured couplings of Zn, Ga and O in crystalline oxides and hydroxides, r²SCAN's median miss was 20%, which misses our bar of 15%, LAK's 20% and HSE06's 18%. r²SCAN's were 20 to 26% too small at three Ga, 43% at the one Zn, and up to 17% too large at three O. With semicore potentials, which we tried afterwards, its median miss was 18%. We found none at In or H, or in a film.", "series": "Quadrupole couplings: added H atoms in amorphous In–Ga–Zn oxide (In:Ga:Zn = 5:1:6)", "cell": {"name": "cell 6, site 82", "atoms_with_no_defect": "In30 Ga6 Zn36 O90", "side_Å": 12.75, "film's_density_g/cm³": 6.14}, "charge": "−1", "hydrogen_is": "H on metal", "atoms_within_4_Å_of_the_defect_or_described_below,_by_their_numbers_in_this_cell,_xyz_in_Å": "H 162: 0.00 0.00 0.00; Zn 54: 0.63 -0.90 1.27; In 26: -0.61 -0.53 -1.68; Zn 41: -1.53 1.58 0.38; O 115: 0.13 2.36 1.02; O 124: -1.76 1.22 -1.50; O 154: -0.42 0.00 2.62; O 82: 1.06 -1.82 -1.69; O 156: 2.33 -0.04 1.66; O 99: 0.38 -2.81 1.26; O 131: -2.19 -1.93 -1.06; Zn 39: -2.25 -0.28 2.45; O 103: -3.21 0.58 0.89; In 13: 1.66 1.84 2.44; Zn 40: 2.88 -1.25 -1.64; Zn 57: 0.64 3.51 -0.44; Zn 44: 0.96 -3.43 -0.64; Zn 64: 3.64 0.76 0.43; Zn 43: -3.64 -1.15 0.04; In 11: -1.74 -3.36 0.59; O 157: 3.59 0.59 -1.43; O 84: 1.03 0.78 -3.69; O 160: -2.89 -1.97 1.76; O 74: -1.00 -1.17 -3.65", "about_this_form": ["This form came from a search for H on metal, which usually isn't the lowest at this charge: in r²SCAN a hydroxyl beside a metal–metal bond is often lower."], "nuclei": [{"nucleus": "²H of atom 162", "is": "an H on metal", "neighbours_(and_how_many_O_each_metal_has)": "Zn at 1.68 Å (3 O), In at 1.87 Å (4 O), Zn at 2.23 Å (4 O); nearest O at 2.57 and 2.62 Å", "C_Q_MHz": {"r²SCAN": 0.062, "LAK": 0.064, "HSE06": 0.064}, "η": {"r²SCAN": 0.37, "LAK": 0.37, "HSE06": 0.36}}, {"nucleus": "¹⁷O of atom 82", "is": "the most changed O within 4 Å", "neighbours_(and_how_many_O_each_metal_has)": "Zn at 1.91 Å (4 O), Zn at 1.93 Å (4 O), In at 2.11 Å (4 O)", "from_the_defect_Å": 2.7, "in_the_perfect_film": "Zn at 1.98 Å (4 O), Zn at 2.08 Å (4 O), In at 2.09 Å (5 O), Zn at 2.11 Å (4 O)", "moved_from_there_Å": 0.89, "in_the_perfect_film_in_r²SCAN": {"C_Q_MHz": -3.13, "η": 0.5}, "C_Q_MHz": {"r²SCAN": 4.37, "LAK": 4.1, "HSE06": 4.46}, "η": {"r²SCAN": 0.35, "LAK": 0.33, "HSE06": 0.39}}, {"nucleus": "⁶⁷Zn of atom 54", "is": "the nearest metal to an H on metal", "neighbours": "O at 1.93, 1.93 and 1.95 Å; H at 1.68 Å; nearest metal In at 3.15 Å", "from_the_defect_Å": 1.68, "in_the_perfect_film": "O at 1.93, 1.95, 1.96 and 2.11 Å; nearest metal Zn at 2.91 Å", "moved_from_there_Å": 0.25, "in_the_perfect_film_in_r²SCAN": {"C_Q_MHz": 29.4, "η": 0.36}, "C_Q_MHz": {"r²SCAN": -13.1, "LAK": -13.0, "HSE06": -13.3}, "η": {"r²SCAN": 1.0, "LAK": 0.95, "HSE06": 0.95}}], "other_atoms_within_4_Å": {"columns": "the atom (and its neighbours), its distance from the defect in Å, C_Q in MHz in the perfect film in r²SCAN, the same here in r²SCAN, LAK and HSE06, and η here in r²SCAN", "rows": ["In 26 (4 O and 1 H, was 5 O) 1.87 284 339 336 356 0.16", "Zn 41 (4 O and 1 H, was 4 O) 2.23 30.2 29.4 30.0 29.7 0.56", "O 115 (In2Zn2, was InZn2) 2.57 3.51 2.76 2.66 2.76 0.56", "O 124 (In2Zn) 2.62 -5.09 4.25 3.96 4.46 0.75", "O 154 (InZn2) 2.66 3.47 3.02 2.77 3.21 0.24", "O 156 (InZn3) 2.86 -1.72 -1.84 -1.78 -1.95 0.76", "O 99 (In2Zn2) 3.10 -3.39 -2.82 -2.64 -3.04 0.96", "O 131 (In3Zn) 3.11 1.48 -1.63 -1.51 -1.78 0.92", "Zn 39 (4 O) 3.34 24.5 26.3 26.7 26.6 0.55", "O 103 (InZn3) 3.38 2.78 2.72 2.61 2.81 0.84", "In 13 (5 O) 3.48 246 214 211 225 0.72", "Zn 40 (4 O) 3.55 -7.9 -18.7 -19.0 -19.9 0.34", "Zn 57 (4 O) 3.60 26.8 26.0 26.6 26.5 0.63", "Zn 44 (4 O) 3.61 17.4 20.8 21.3 21.4 0.36", "Zn 64 (4 O) 3.74 -22.5 -23.0 -23.4 -24.2 0.11", "Zn 43 (4 O) 3.82 20.6 21.3 21.7 21.7 0.24", "In 11 (6 O) 3.83 -199 -203 -201 -215 0.58", "O 157 (Zn4) 3.91 2.59 2.40 2.30 2.47 0.71", "O 84 (InZn2, was In2Zn2) 3.91 2.31 3.51 3.28 3.66 0.63", "O 160 (In2Zn2) 3.92 -3.27 -3.16 -2.97 -3.35 0.44", "O 74 (In4) 3.96 1.89 2.22 2.14 2.30 0.65"]}, "run_times": ["r²SCAN ground state, with core levels and field gradients, in VASP, 2 runs (162 to 163 atoms): 634 to 720 s each on 16 vCPUs (AMD EPYC, Intel Xeon).", "LAK ground state, with core levels and field gradients, in VASP (163 atoms): 680 s on 16 vCPUs (AMD EPYC).", "HSE06 ground state, with core levels and field gradients, in VASP (163 atoms): 2,848 s on 16 vCPUs (AMD EPYC)."]}